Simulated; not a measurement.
{"formula": "Rb3Ca2F7", "space_group": "I4/mmm", "property": "electric field gradients and quadrupole couplings", "method": {"name": "r²SCAN", "program": "dft", "known_error": "In our tests on 74 crystals, 83 quadrupole couplings of various elements lay typically 10% from the measured ones, and within 25% four times in five, though small ones can be far off."}, "notes": ["The gradients are for atoms at rest. Vzz is the tensor's principal value of largest size. A coupling is the size of eQVzz/h, for the isotope's tabulated quadrupole moment Q (Stone, IAEA, INDC(NDS)-0833, 2021). A site's number counts its element's sites in the structure's order.", "The remaining notes are on the crystal's structure and ground state.", "The gap of a halide in r²SCAN is typically 25 to 35% too narrow, by our tests."], "caution": "Some of these results are doubtful; see the notes after them.", "values": {"sites": {"Rb1": {"Vzz_1e21_V_per_m2": 0.58, "asymmetry": 0.0, "Vzz_axis": "along c", "isotope": "87Rb", "quadrupole_coupling_size_MHz": 1.87, "highest_NQR_line_MHz": 0.934}, "Rb2": {"Vzz_1e21_V_per_m2": -3.5, "asymmetry": 0.0, "Vzz_axis": "along c (towards a neighbouring F)", "isotope": "87Rb", "quadrupole_coupling_size_MHz": 11.3, "highest_NQR_line_MHz": 5.64}, "Ca": {"Vzz_1e21_V_per_m2": -0.141, "asymmetry": 0.0, "isotope": "43Ca", "quadrupole_coupling_size_MHz": 0.139, "highest_NQR_line_MHz": 0.03}, "F1": {"Vzz_1e21_V_per_m2": 0.41, "asymmetry": 0.0}, "F2": {"Vzz_1e21_V_per_m2": -0.59, "asymmetry": 0.0}, "F3": {"Vzz_1e21_V_per_m2": -0.29, "asymmetry": 0.82}}}, "structure": {"cell": {"a": 4.437, "c": 22.869}, "sites": [["Rb", "2a", 0, 0, 0], ["Rb", "4e", 0, 0, 0.186], ["Ca", "4e", 0, 0, 0.4021], ["F", "2b", 0, 0, 0.5], ["F", "4e", 0, 0, 0.3048], ["F", "8g", 0, 0.5, 0.0963]], "relaxed_in": "r²SCAN", "starting_structure": "a calculated one, made by putting other elements into a structure from the Materials Project or the Crystallography Open Database and relaxing it with the learned potential PET-OMat"}, "ground_state": {"method": "r²SCAN", "program": "dft", "energy_above_hull_meV_per_atom": 4, "magnetic_order": "none"}, "notes_on_the_results": {"notes": ["Where the asymmetry is near 1, Vzz's sign and axis say little."]}, "run_times": {"this_property": ["r²SCAN single point with electric field gradients (12 atoms, 243 k-points): 14 s on 4 vCPUs (Intel Xeon)."]}}